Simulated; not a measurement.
{"formula": "YNb2Ru2", "space_group": "I4/mmm", "property": "electric field gradients and quadrupole couplings", "method": {"name": "r²SCAN", "program": "dft", "known_error": "In our tests on 74 crystals, 83 quadrupole couplings of various elements lay typically 10% from the measured ones, and within 25% four times in five, though small ones can be far off."}, "notes": ["The gradients are for atoms at rest. Vzz is the tensor's principal value of largest size. A coupling is the size of eQVzz/h, for the isotope's tabulated quadrupole moment Q (Stone, IAEA, INDC(NDS)-0833, 2021)."], "caution": "Some of these results are doubtful; see the notes after them.", "values": {"sites": {"Y": {"Vzz_1e21_V_per_m2": 2.78, "asymmetry": 0.0}, "Nb": {"Vzz_1e21_V_per_m2": 9.12, "asymmetry": 0.0, "Vzz_axis": "along c", "isotope": "93Nb", "quadrupole_coupling_size_MHz": 70.6, "highest_NQR_line_MHz": 11.8}, "Ru": {"Vzz_1e21_V_per_m2": -8.32, "asymmetry": 0.0, "isotope": "101Ru", "quadrupole_coupling_size_MHz": 92.5, "highest_NQR_line_MHz": 27.7}}}, "structure": {"cell": {"a": 4.373, "c": 10.474}, "sites": [["Y", "2a", 0, 0, 0], ["Nb", "4d", 0, 0.5, 0.25], ["Ru", "4e", 0, 0, 0.3792]], "relaxed_in": "r²SCAN", "starting_structure": "a calculated one from the Alexandria database"}, "ground_state": {"method": "r²SCAN", "program": "dft", "energy_above_hull_meV_per_atom": 56, "magnetic_order": "none"}, "notes_on_the_results": {"notes": ["By Löwdin's projections, Nb's d orbitals hold 4.25 electrons, and dxy + dx²−y² − (dxz + dyz)/2 − dz² is +0.03, with z along the axis of Vzz. These counts move charge from anions to cations, so they compare only between sites with like neighbours, and to about 0.03 electron. A positive imbalance makes Vzz more positive, but uneven p orbitals, which aren't counted, often outweigh it.", "At Y and Ru, a coarser mesh of k-points may change the gradient by up to a quarter, or by 0.04 × 10²¹ V/m² where it is small."]}, "run_times": {"this_property": ["r²SCAN single point with electric field gradients, 2 runs (5 atoms): 15 s (1,944 k-points) and 49 s (4,000 k-points) on 4 vCPUs (Intel Xeon).", "r²SCAN single point (5 atoms, 864 k-points): 21 s on 4 vCPUs (Intel Xeon).", "Together these used 5.7 vCPU-minutes."]}}